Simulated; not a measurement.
{"formula": "ScMnB4", "space_group": "Pbam", "property": "magnetocrystalline anisotropy and orbital moments", "method": {"name": "r²SCAN with spin–orbit coupling, in the projected form, by second variation, summed by tetrahedra, without the spins' canting", "program": "dft", "known_error": "On 20 ferromagnetic metals in our tests, given their measured structures and orders, it had the measured easy direction for 16 and the anisotropy constant within a factor of two for 10, but another order can reverse its sign. r²SCAN has no unique form for spins that can tilt. On 60 random magnets with small cells, in the DFT code but with smearing, older PAW data and coarser k-meshes, the spin–orbit part in its multicollinear form, which we trust less, differed from the projected form's by a median of 21%, and had the other sign for 6."}, "notes": ["The anisotropy is for 0 K, and includes the dipolar energy. We haven't tested the orbital moments against measurements.", "The remaining notes are on the crystal's structure and ground state.", "r²SCAN can give a metal moments that are too large, or that the real one lacks, and can choose the wrong order."], "values": {"anisotropy_constant_MJ_per_m3": 0.14, "anisotropy_energy_meV_per_magnetic_atom": 0.045, "easy_axis": "c", "hard_axis": "a", "direction_is_clear_of_the_k_point_error": true, "orbital_moments_μB": {"spins along c": {"Sc": -0.001, "Mn": 0.019}, "spins along b": {"Sc": -0.003, "Mn": -0.001}}}, "structure": {"cell": {"a": 5.809, "b": 11.235, "c": 3.231}, "sites": [["Sc", "4g", 0.129, 0.1491, 0], ["Mn", "4g", 0.1328, 0.4123, 0], ["B", "4h", 0.0229, 0.694, 0.5], ["B", "4h", 0.1154, 0.5482, 0.5], ["B", "4h", 0.1336, 0.9684, 0.5], ["B", "4h", 0.2103, 0.8137, 0.5]], "relaxed_in": "r²SCAN", "starting_structure": "a calculated one from the Open Quantum Materials Database"}, "ground_state": {"method": "r²SCAN", "program": "dft", "energy_above_hull_meV_per_atom": 0, "magnetic_order": "antiferromagnetic"}, "notes_on_the_results": {"notes": ["In the calculated order, spins are parallel out to 4.09 Å, and opposed in all of the Mn–Mn pairs at 4.66 Å and in none at 4.70 Å. The real crystal's pattern can be another.", "Spin–orbit coupling is added to the collinear state by second variation. In r²SCAN the spin moments within atomic spheres are Sc ±0.04, Mn ±1.77 μB.", "The easiest direction is c. Spins along b cost 0.045 meV per magnetic atom more, and along a, the hardest, 0.071. The barrier between the first two is K = 0.136 MJ/m³, to within about 0.008 from the k-points and how they are summed.", "In meV per magnetic atom, the energy along b less that along c is made of +0.0187 from spin–orbit coupling in second variation with smearing, +0.0028 from removing the smearing and +0.0234 from the dipolar fields between the atoms (without a sample's shape). Half the change in each element's spin–orbit energy is Sc +0.0026, Mn +0.0173, B −0.0001. That splits what two elements cause together equally between them, and would add up to the first part if second order were exact.", "Orbital moments are means over a site's atoms, projected on orthogonalised (Löwdin) atomic orbitals, in second variation, and positive where parallel to the atom's spin.", "The dipolar part is summed over the spin density of the run without spin–orbit coupling. It leaves out each atom's field on itself, taking an atom to be all the points that lie nearest to it. With touching spheres as the atoms, it would be +0.0219 meV per magnetic atom, in place of +0.0234.", "In its projected form, r²SCAN sees the spin density only along the direction that is being tested, so a tilt of the spins away from that direction has no exchange field. Symmetry lets the spins cant when they lie along some of these directions. The projected form leaves out the energy of that canting, which can exceed the whole anisotropy, and reverse its sign.", "The finest k-mesh has 1,728 points. The directions' energies are summed on it by tetrahedra, which have no smearing but converge more slowly with the k-mesh. The density, the spin and orbital moments and the elements' shares have a Gaussian smearing of 0.1 eV. The PAW data and the cutoff, of 528 eV, are the defaults of the DFT code."]}, "run_times": {"this_property": ["r²SCAN single point (24 atoms, 216 k-points, spin-polarised): 88 s on 8 vCPUs (Intel Xeon).", "NumPy and SciPy, dipolar sum over the spin density: 20 s on 8 vCPUs (Intel Xeon).", "r²SCAN single point with force-theorem magnetic anisotropy, continued from the converged state (24 atoms, 216 k-points, 1,728-point k-mesh for the non-self-consistent bands, spin-polarised): 22 min on 8 vCPUs (Intel Xeon).", "Together these used 3.2 vCPU-hours."]}}